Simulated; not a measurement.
{"formula": "Ba2CuZn3", "space_group": "Fmmm", "property": "Bader charges", "method": {"name": "r²SCAN, with Bader's analysis of the density", "program": "our DFT code", "known_error": "In our tests on over 100 crystals, our DFT code's and VASP's mean charges of an element differed by 0.01 e in the median, and by about 0.3 e at most, in perchlorates, where our DFT code's match a calculation with all the electrons."}, "notes": ["A Bader charge is not an oxidation state: in a salt it's usually smaller, and in an alloy it also counts how the atoms share the space.", "Our own script averages the atoms' charges, and gives any maximum of the density on a bond between two like atoms of a non-metal or metalloid to those atoms.", "Electrons between the atoms, as in an electride, count as an atom's unless the density has a maximum there."], "structure": {"cell": {"a": 9.163, "b": 9.069, "c": 15.78}, "sites": [["Ba", "8f", 0.25, 0.25, 0.25], ["Ba", "8g", 0.2483, 0, 0], ["Cu", "8i", 0, 0, 0.1672], ["Zn", "8i", 0, 0, 0.3296], ["Zn", "16m", 0, 0.2443, 0.0851]], "relaxed_in": "r²SCAN", "starting_structure": "a calculated one from the Alexandria database"}, "values": {"mean_charges_e": {"Ba": 1.16, "Cu": -0.68, "Zn": -0.54}, "mean_basin_volumes_Å3": {"Ba": 29.6, "Cu": 25.3, "Zn": 26.5}}, "ground_state": {"method": "r²SCAN", "program": "our DFT code", "energy_above_hull_meV_per_atom": 49, "magnetic_order": "none"}, "run_times": {"this_property": ["Our DFT code, r²SCAN single point with Bader charges (12 atoms, 256 k-points): 44 s on 4 vCPUs (AMD EPYC)."]}}